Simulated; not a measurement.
{"material": "amorphous SiO₂/largely crystalline HfO₂ with an oxide layer of 75% U and 25% Te", "family": "dipole layers between amorphous silica and largely crystalline hafnia", "design": {"dopant": "Te", "codopant": "U", "share": 75}, "added_cations_1e14_per_cm2": {"Te": 1.81, "U": 5.44}, "method": "Learned potentials made this structure. NEP89 quenched the two films, and PET-MAD relaxed them, and then, with every mass set to 25 u, melted the middle of the stack at 5000 K, held it at 3200 K for 4.5 ps, cooled it to 1400 K in 9 ps and then to 100 K, and relaxed it. r²SCAN at 500 eV (PAW, Γ point, dipole correction) then relaxed it for up to 12 steps, towards 0.12 eV/Å. Atoms tagged 0 stayed where the potentials put them, and those tagged 2 moved as one body. The undoped stacks' and crystalline oxides' values were calculated beforehand in the DFT code, with the same PAW files. A threshold shift is the vacuum step of a blank, which is the same stack with a layer of HfO₂, less this stack's.", "check_against_measurements": "This method missed its check: for six elements, differences between mean shifts were 0.32 V off, where 0.25 was allowed and predicting no change gives 0.44. That supports a large change's direction, and not its size. The other quantities are unchecked. No measured shift was compared for Te. No measured shift was compared for U.", "limits": "There is no silicon channel, gate metal or fixed charge, and the layer was put at the interface by hand. The potentials have no explicit long-range electrostatics. PET-MAD's energies favour large dipoles more than r²SCAN's do, so it probably exaggerates differences between layers. The slab's free faces can set its gap. The melt's height is fixed by an assumed volume for each oxide, which the added thickness mostly repeats.", "note": "This is one small glass. Its step scatters from glass to glass by 0.6 to 1.2 V, depending on the layer, so only the mean of many is a prediction. A state's shares are as the DFT code divides it among the atoms, and another division would give other shares.", "zero_of_the_shifts": "The blank only adds HfO₂ to HfO₂, which should shift nothing, yet its vacuum step lies 0.26 ± 0.05 V from that of the stack with no layer, for an unknown cause. So the zero of these shifts is unsure by about that much, and those from the blank were mostly more negative than the measured ones.", "threshold_shift_of_all_cells_V": {"mean": -0.305, "standard_error": 0.071, "cells": 121, "mean_from_the_stack_with_no_layer": -0.029}, "r2SCAN": {"vacuum_step_hafnia_less_silica_eV": -0.337, "slab_gap_eV": 1.073, "highest_filled_state_shares": {"O": 0.94, "Si": 0.0, "Hf": 0.05, "Te": 0.0, "U": 0.01}, "lowest_empty_state_shares": {"O": 0.12, "Si": 0.0, "Hf": 0.0, "Te": 0.0, "U": 0.88}, "threshold_shift_V": -0.958, "largest_force_left_eV_per_angstrom": 0.115, "dopants": {"Te": {"effective_coordination_number": 3.43, "oxygen_bond_angstrom": 1.926, "share_of_its_oxygens_on_Si": 0.43, "share_of_its_oxygens_on_Hf": 0.14}, "U": {"effective_coordination_number": 4.62, "oxygen_bond_angstrom": 2.024, "share_of_its_oxygens_on_Si": 0.29, "share_of_its_oxygens_on_Hf": 0.36}}, "Si_O_Si_bridges": 40, "oxygens_on_one_Si": 16, "O_O_bonds": 0}, "structure_from_the_learned_potentials": {"cell_angstrom": [10.5, 10.5, 30.0], "elements": "O O Si O O O O Si O O O Si O O O Si O Si Si O O O O O O O Si O Si Si O O O Si O O Si O Si O Si O O O O Si O O Si O Si O O O O Si O O Si O O Si Si O O Si Si O Si Si O O O O Hf O O O O O O O O O Hf Hf O Hf Hf O O Hf O Hf O O O Hf O Hf Hf O O O O O O Hf Hf O O O Hf Hf O O Hf O Hf O O Hf O O O Hf O O O O Hf Hf O Hf O O O Hf O O O O Hf Hf Te O O O O O O O U U O O O U O O O U U O O O U O O O Te O O O", "tags": "100010011000011001001011001001101010111110011001111100111000010011110011221211122212221211122112112121212221221112121211222212211112221121112121111111111111111111111111111111", "positions_angstrom": [[7.042, 9.396, 9.453], [10.329, 9.98, 5.268], [3.38, 1.358, 5.971], [6.757, 5.049, 8.165], [0.738, 8.934, 9.656], [6.169, 8.656, 5.468], [4.841, 9.188, 7.65], [3.947, 5.836, 14.344], [9.782, 1.798, 20.949], [3.032, 5.545, 5.043], [8.821, 7.913, 5.344], [7.364, 7.682, 6.011], [7.902, 3.769, 6.196], [6.692, 6.93, 10.106], [3.381, 1.574, 10.258], [0.332, 0.782, 6.087], [10.494, 8.426, 7.376], [4.285, 2.012, 8.963], [10.331, 9.633, 8.466], [9.469, 2.91, 8.192], [7.715, 5.713, 12.593], [4.723, 3.605, 8.792], [4.616, 2.691, 15.311], [5.518, 0.912, 9.044], [10.488, 4.592, 6.488], [1.016, 7.548, 5.077], [10.02, 3.742, 9.493], [3.54, 8.05, 5.706], [9.413, 3.357, 6.632], [5.53, 3.979, 15.889], [8.97, 4.596, 10.393], [0.295, 0.471, 7.69], [0.072, 2.539, 10.382], [10.304, 8.426, 5.746], [4.494, 5.293, 15.789], [1.853, 0.997, 5.651], [10.342, 8.203, 10.815], [4.522, 5.972, 9.63], [2.738, 0.791, 11.554], [7.977, 9.207, 16.542], [10.234, 1.033, 10.807], [9.912, 2.078, 5.764], [6.963, 6.157, 5.708], [6.388, 4.312, 10.712], [0.74, 4.695, 8.96], [3.625, 4.202, 5.809], [1.872, 6.428, 7.209], [0.917, 7.725, 11.921], [7.654, 7.86, 9.215], [4.56, 8.966, 10.045], [5.64, 4.818, 9.358], [9.459, 0.088, 9.659], [3.558, 1.579, 7.578], [3.666, 2.724, 5.12], [1.164, 0.486, 11.277], [5.484, 9.8, 9.003], [3.162, 9.833, 12.109], [4.324, 0.111, 5.504], [2.386, 6.914, 5.725], [5.187, 4.408, 6.177], [7.48, 7.823, 7.611], [6.853, 5.855, 13.974], [4.714, 9.126, 6.049], [2.556, 3.998, 7.033], [7.409, 7.106, 14.845], [7.786, 4.458, 11.534], [7.215, 8.685, 15.235], [3.028, 7.145, 14.195], [6.7, 4.818, 6.554], [1.29, 4.928, 7.444], [9.284, 1.0, 12.13], [9.183, 7.61, 9.683], [6.402, 5.715, 24.893], [1.152, 8.469, 23.132], [4.764, 6.035, 20.772], [1.144, 5.741, 22.941], [8.105, 4.516, 19.404], [2.875, 9.117, 17.158], [6.491, 7.037, 20.66], [4.656, 8.471, 23.12], [4.655, 0.496, 22.935], [6.403, 0.465, 24.888], [3.401, 10.149, 14.694], [2.9, 5.716, 24.886], [9.905, 9.589, 23.43], [8.15, 1.752, 24.525], [2.925, 1.873, 21.179], [8.151, 7.001, 24.522], [2.908, 3.3, 19.73], [4.573, 4.599, 19.39], [8.435, 9.893, 19.105], [4.652, 1.754, 24.519], [4.651, 3.219, 23.13], [8.029, 0.631, 20.762], [6.337, 4.545, 21.29], [9.902, 8.153, 24.957], [6.407, 9.957, 21.327], [6.278, 3.362, 19.346], [6.4, 8.156, 24.944], [4.728, 0.731, 20.811], [4.652, 7.006, 24.514], [0.863, 1.667, 14.868], [6.4, 2.906, 24.954], [4.374, 7.2, 18.997], [1.148, 3.216, 23.129], [9.899, 5.712, 24.893], [8.158, 8.466, 23.132], [10.094, 8.717, 19.446], [9.897, 4.336, 23.422], [9.899, 2.904, 24.95], [2.997, 7.101, 21.113], [8.032, 1.923, 18.936], [8.021, 5.87, 20.867], [2.899, 4.337, 23.422], [9.666, 7.028, 20.444], [2.905, 8.155, 24.943], [8.137, 0.518, 17.392], [9.905, 0.463, 24.901], [9.897, 3.333, 19.586], [2.788, 4.575, 21.306], [2.9, 2.905, 24.949], [2.905, 9.588, 23.418], [8.158, 0.49, 22.944], [4.653, 5.741, 22.937], [5.624, 8.964, 15.483], [1.15, 1.752, 24.521], [2.906, 0.464, 24.886], [1.259, 10.038, 19.189], [2.726, 1.178, 16.632], [8.306, 1.765, 15.27], [1.184, 5.968, 20.791], [6.402, 4.337, 23.424], [8.148, 3.212, 23.13], [1.149, 7.003, 24.521], [2.874, 9.852, 21.259], [6.142, 3.651, 17.317], [8.149, 5.74, 22.94], [1.162, 0.797, 20.843], [1.804, 4.0, 16.153], [6.44, 1.918, 20.878], [1.148, 0.494, 22.94], [1.191, 2.207, 19.351], [6.409, 9.588, 23.419], [2.08, 8.659, 13.347], [0.182, 4.938, 16.667], [4.52, 9.937, 19.229], [1.173, 4.684, 19.26], [2.909, 1.84, 12.814], [5.307, 6.122, 13.466], [4.535, 2.12, 19.246], [8.007, 3.219, 12.526], [10.082, 0.796, 17.057], [7.575, 10.042, 12.002], [3.094, 8.566, 19.411], [6.252, 8.456, 12.101], [9.171, 8.848, 11.807], [0.003, 8.66, 17.408], [9.406, 2.61, 14.015], [3.125, 4.554, 13.726], [0.301, 3.316, 13.063], [6.261, 0.776, 11.973], [2.463, 2.785, 14.571], [1.147, 10.134, 16.715], [7.696, 9.682, 14.045], [9.75, 4.563, 15.094], [6.023, 0.671, 17.126], [4.518, 0.112, 16.101], [6.748, 4.473, 14.852], [0.9, 9.329, 14.741], [10.023, 9.766, 21.233], [4.984, 7.385, 11.036], [9.879, 3.522, 17.532], [9.99, 4.585, 21.282], [1.338, 7.45, 19.321]]}, "structure_after_r2SCAN": {"cell_angstrom": [10.5, 10.5, 30.0], "elements": "O O Si O O O O Si O O O Si O O O Si O Si Si O O O O O O O Si O Si Si O O O Si O O Si O Si O Si O O O O Si O O Si O Si O O O O Si O O Si O O Si Si O O Si Si O Si Si O O O O Hf O O O O O O O O O Hf Hf O Hf Hf O O Hf O Hf O O O Hf O Hf Hf O O O O O O Hf Hf O O O Hf Hf O O Hf O Hf O O Hf O O O Hf O O O O Hf Hf O Hf O O O Hf O O O O Hf Hf Te O O O O O O O U U O O O U O O O U U O O O U O O O Te O O O", "tags": "100010011000011001001011001001101010111110011001111100111000010011110011221211122212221211122112112121212221221112121211222212211112221121112121111111111111111111111111111111", "positions_angstrom": [[7.058, 9.399, 9.445], [10.329, 9.98, 5.268], [3.38, 1.358, 5.971], [6.757, 5.049, 8.165], [0.715, 8.908, 9.645], [6.169, 8.656, 5.468], [4.841, 9.188, 7.65], [3.855, 5.776, 14.151], [9.683, 1.791, 20.66], [3.032, 5.545, 5.043], [8.821, 7.913, 5.344], [7.364, 7.682, 6.011], [7.902, 3.769, 6.196], [6.638, 6.959, 10.091], [3.421, 1.488, 10.181], [0.332, 0.782, 6.087], [10.494, 8.426, 7.376], [4.326, 2.013, 8.929], [10.331, 9.633, 8.466], [9.469, 2.91, 8.192], [7.678, 5.776, 12.497], [4.723, 3.605, 8.792], [4.512, 2.632, 15.154], [5.592, 0.95, 8.962], [10.488, 4.592, 6.488], [1.016, 7.548, 5.077], [10.021, 3.755, 9.482], [3.54, 8.05, 5.706], [9.413, 3.357, 6.632], [5.446, 3.94, 15.666], [8.971, 4.673, 10.314], [0.295, 0.471, 7.69], [0.022, 2.563, 10.416], [10.304, 8.426, 5.746], [4.386, 5.23, 15.589], [1.853, 0.997, 5.651], [10.313, 8.128, 10.764], [4.501, 5.98, 9.625], [2.745, 0.732, 11.458], [7.72, 9.146, 16.458], [10.224, 1.036, 10.791], [9.912, 2.078, 5.764], [6.963, 6.157, 5.708], [6.395, 4.309, 10.682], [0.762, 4.681, 8.959], [3.625, 4.202, 5.809], [1.872, 6.428, 7.209], [0.904, 7.578, 11.814], [7.637, 7.844, 9.206], [4.566, 9.069, 10.026], [5.625, 4.836, 9.352], [9.448, 0.092, 9.648], [3.558, 1.579, 7.578], [3.666, 2.724, 5.12], [1.168, 0.477, 11.188], [5.516, 9.838, 8.97], [3.145, 9.784, 12.047], [4.324, 0.111, 5.504], [2.386, 6.914, 5.725], [5.187, 4.408, 6.177], [7.48, 7.823, 7.611], [6.734, 5.862, 13.821], [4.714, 9.126, 6.049], [2.556, 3.998, 7.033], [7.133, 7.107, 14.77], [7.804, 4.519, 11.459], [6.973, 8.696, 15.128], [2.922, 7.074, 14.087], [6.7, 4.818, 6.554], [1.29, 4.928, 7.444], [9.306, 0.996, 12.139], [9.162, 7.545, 9.655], [6.297, 5.698, 24.549], [1.047, 8.452, 22.788], [4.67, 6.033, 20.444], [1.039, 5.724, 22.597], [8.017, 4.533, 19.058], [2.654, 9.041, 16.838], [6.39, 7.028, 20.333], [4.551, 8.454, 22.776], [4.55, 0.479, 22.591], [6.297, 0.448, 24.544], [3.132, 10.382, 14.662], [2.795, 5.699, 24.543], [9.8, 9.572, 23.086], [8.045, 1.735, 24.181], [2.832, 1.851, 20.818], [8.046, 6.984, 24.178], [2.804, 3.281, 19.382], [4.463, 4.619, 19.051], [8.333, 9.912, 18.85], [4.547, 1.737, 24.175], [4.546, 3.202, 22.786], [7.916, 0.641, 20.482], [6.234, 4.539, 20.939], [9.797, 8.137, 24.613], [6.277, 9.95, 20.958], [6.185, 3.384, 19.073], [6.295, 8.139, 24.6], [4.626, 0.711, 20.441], [4.547, 6.989, 24.17], [0.87, 1.512, 14.682], [6.295, 2.889, 24.61], [4.322, 7.288, 18.69], [1.043, 3.2, 22.785], [9.794, 5.695, 24.549], [8.053, 8.449, 22.788], [9.962, 8.704, 19.156], [9.792, 4.319, 23.078], [9.794, 2.887, 24.606], [2.881, 7.096, 20.743], [7.991, 1.942, 18.658], [7.92, 5.869, 20.539], [2.793, 4.32, 23.078], [9.553, 7.024, 20.155], [2.8, 8.138, 24.6], [8.022, 0.498, 17.166], [9.8, 0.446, 24.557], [9.758, 3.29, 19.265], [2.658, 4.562, 20.944], [2.794, 2.888, 24.605], [2.8, 9.571, 23.074], [8.052, 0.473, 22.6], [4.548, 5.724, 22.593], [5.396, 9.125, 15.274], [1.045, 1.735, 24.177], [2.801, 0.447, 24.542], [1.12, 10.014, 18.864], [2.623, 1.213, 16.72], [8.16, 1.776, 14.985], [1.05, 5.932, 20.443], [6.297, 4.32, 23.08], [8.043, 3.196, 22.786], [1.044, 6.986, 24.177], [2.806, 9.829, 20.884], [6.107, 3.644, 17.059], [8.044, 5.723, 22.596], [1.048, 0.797, 20.517], [1.613, 4.042, 15.781], [6.331, 1.915, 20.558], [1.042, 0.477, 22.596], [1.063, 2.207, 19.047], [6.303, 9.572, 23.075], [2.011, 8.576, 13.198], [0.022, 4.977, 16.428], [4.335, 10.02, 18.728], [1.041, 4.69, 18.865], [2.917, 1.848, 12.648], [5.196, 6.091, 13.253], [4.457, 2.134, 18.91], [8.14, 3.28, 12.417], [9.95, 0.794, 16.715], [7.587, 10.017, 11.952], [2.95, 8.543, 19.096], [6.2, 8.463, 12.067], [9.19, 8.81, 11.76], [-0.183, 8.684, 17.082], [9.424, 2.625, 13.948], [3.087, 4.484, 13.486], [0.439, 3.36, 13.129], [6.311, 0.777, 11.907], [2.395, 2.758, 14.358], [0.99, 10.113, 16.377], [7.648, 9.61, 13.958], [9.529, 4.666, 14.871], [6.02, 0.825, 16.82], [4.326, 0.204, 16.151], [6.62, 4.432, 14.602], [0.716, 9.204, 14.471], [9.94, 9.75, 20.911], [4.916, 7.458, 10.989], [9.782, 3.475, 17.174], [9.892, 4.564, 20.929], [1.182, 7.426, 18.984]]}, "run_times": ["melt and quench of 2 cells with the learned potential PET-MAD, 64 runs (174 atoms): 2,227 to 6,177 s each on 4 vCPUs (AMD EPYC, Intel Xeon).", "r²SCAN relaxation, 127 runs (174 atoms): 573 to 6,241 s each on 16 vCPUs (AMD EPYC, Intel Xeon).", "HSE06 single point, 4 runs (174 atoms): 844 to 1,177 s each on 16 vCPUs (AMD EPYC)."]}